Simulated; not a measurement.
{"formula": "SrRh2Ga9", "space_group": "P6/mmm", "property": "Bader charges", "method": {"name": "r²SCAN, with Bader's analysis of the density", "program": "our DFT code", "known_error": "In our tests on over 100 crystals, our DFT code's and VASP's mean charges of an element differed by 0.01 e in the median, and by about 0.3 e at most, in perchlorates, where our DFT code's match a calculation with all the electrons."}, "notes": ["Sites are numbered by element in the order of the structure's list, and are given only where an element's atoms differ by 0.05 e or more.", "A Bader charge is not an oxidation state: in a salt it's usually smaller, and in an alloy it also counts how the atoms share the space.", "Our own script averages the atoms' charges, and gives any maximum of the density on a bond between two like atoms of a non-metal or metalloid to those atoms.", "Electrons between the atoms, as in an electride, count as an atom's unless the density has a maximum there."], "values": {"mean_charges_e": {"Sr": 1.41, "Rh": -1.11, "Ga": 0.09}, "charges_of_unlike_sites_e": {"Ga1": 0.34, "Ga2": -0.03}, "mean_basin_volumes_Å3": {"Sr": 20.7, "Rh": 18.7, "Ga": 18.2}}, "structure": {"cell": {"a": 8.088, "c": 3.912}, "sites": [["Sr", "1a", 0, 0, 0], ["Rh", "2c", "1/3", "2/3", 0], ["Ga", "3f", 0.5, 0, 0], ["Ga", "6m", 0.2039, 0.4078, 0.5]], "relaxed_in": "r²SCAN", "starting_structure": "a calculated one from the Alexandria database"}, "ground_state": {"method": "r²SCAN", "program": "our DFT code", "energy_above_hull_meV_per_atom": 37, "magnetic_order": "none"}, "run_times": {"this_property": ["Our DFT code, r²SCAN single point with Bader charges (12 atoms, 468 k-points): 57 s on 4 vCPUs (AMD EPYC)."]}}